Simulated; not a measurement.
{"formula": "Y3ScO6", "space_group": "Cmc2_1", "property": "lattice thermal conductivity", "of": {"temperature_K": 300}, "method": {"name": "the phonons' Boltzmann equation with three-phonon, four-phonon and isotope scattering, and wave-like tunnelling between branches, on forces from r²SCAN", "program": "The DFT code, phono3py 4.13 and FourPhonon 1.3, with our own scripts for the force constants", "known_error": "In our test of r²SCAN near 300 K on 44 crystals that are bonded in three dimensions, it lay typically 13% above single crystals' measured values and 50% above polycrystals', and one in ten was off by a factor of 2."}, "notes": ["The crystal is taken as perfectly ordered, and any mixing of its elements on one kind of site, as in a solid solution, would usually lower the conductivity, and greatly if their masses differ widely.", "The conductivity is a mean over directions, for the perfect lattice as it is at 0 K, whether or not that survives to this temperature.", "The force constants were fitted to the forces in 70 randomly displaced supercells, with Born charges found by perturbation theory with r²SCAN.", "The strongest bonds set the cubic forces' share, which says little of a loosely held atom.", "The carriers' medians are weighted by the heat that each mode carries, and that of the free path needn't be the product of the other two. These medians follow whichever modes still carry the heat, so more scattering can raise them.", "Branches are counted from the lowest at each wavevector.", "The phonons' mesh has 350 wavevectors, and a listed mode's share of the heat is that of all its equivalent wavevectors together. The modes nearest Γ also stand for the longer waves that the mesh misses, so their shares, and those of the lowest frequencies, depend on the mesh.", "Tunnelling between branches is in the conductivity, and is left out of the shares of the heat and of the medians.", "The grains' walls are taken to scatter every phonon. The values by axis within one grain have the bulk crystal's tunnelling.", "An element's sites are numbered in the order in which the structure lists them.", "Wavevectors q are in the reciprocal axes of the conventional cell. After ≡ comes the shortest equivalent one.", "The remaining notes are on the crystal's structure and ground state.", "The gap in r²SCAN is typically 20 to 30% too narrow, by our tests."], "caution": "The crystal's structure or ground state is in some doubt; see the notes after the results.", "structure": {"cell": {"a": 8.909, "b": 10.938, "c": 5.533}, "sites": [["Y", "4a", 0, 0.1028, 0], ["Y", "8b", 0.1998, 0.3874, 0.053], ["Sc", "4a", 0, 0.3388, 0.57], ["O", "4a", 0, 0.2775, 0.2254], ["O", "4a", 0, 0.4825, 0.8346], ["O", "8b", 0.1557, 0.2477, 0.7494], ["O", "8b", 0.1608, 0.0147, 0.2743]], "relaxed_in": "r²SCAN", "starting_structure": "a calculated one from the Alexandria database"}, "values": {"conductivity_W_per_m_K": 4.7, "conductivity_by_axis_W_per_m_K": {"a": 4.2, "b": 4.3, "c": 5.6}, "isotopically_pure_conductivity_W_per_m_K": 4.7, "conductivity_in_100_nm_grains_W_per_m_K": 3.2, "conductivity_by_axis_within_one_100_nm_grain_W_per_m_K": {"a": 3.0, "b": 2.6, "c": 4.0}, "frequency_below_which_heat_is_carried_in_100_nm_grains_cm-1": {"50%": 78, "90%": 240}, "percent_of_heat_by_the_lowest_three_branches_in_100_nm_grains": 64, "lattice_thermal_diffusivity_mm2_per_s": 1.9, "isochoric_heat_capacity_MJ_per_m3_K": 2.45, "heat_carriers": {"median_free_path_nm": 39, "median_speed_km_per_s": 3.5, "median_lifetime_ps": 8.5, "percent_of_heat_capacity_that_carries_half_the_heat": 0.43}, "frequency_below_which_heat_is_carried_cm-1": {"50%": 68, "90%": 182}, "percent_of_heat_by_frequency_cm-1": {"0 to 50": 33, "50 to 100": 43, "100 to 150": 10, "150 to 200": 6, "200 to 250": 2, "250 to 300": 1, "over 300": 5}, "percent_of_heat_by_branch": {"1": 17, "2": 33, "3": 25, "4": 5, "5": 2, "6": 1, "7 to 60": 17}, "modes_that_carry_the_most_heat": [{"branch": 2, "at": "q = (0, 1/5, 1/7)", "equivalent_wavevectors": 4, "frequency_cm-1": 48, "speed_km_per_s": 4.8, "lifetime_ps": 32, "percent_of_heat": 5.2}, {"branch": 3, "at": "q = (0, 1/5, 0)", "equivalent_wavevectors": 2, "frequency_cm-1": 45, "speed_km_per_s": 7.3, "lifetime_ps": 33, "percent_of_heat": 5.0}, {"branch": 3, "at": "q = (0, 0, 1/7)", "equivalent_wavevectors": 2, "frequency_cm-1": 69, "speed_km_per_s": 7.7, "lifetime_ps": 16, "percent_of_heat": 4.4}, {"branch": 2, "at": "q = (1/5, 1/5, 0)", "equivalent_wavevectors": 4, "frequency_cm-1": 38, "speed_km_per_s": 3.9, "lifetime_ps": 44, "percent_of_heat": 4.3}, {"branch": 3, "at": "q = (1/5, 0, 0)", "equivalent_wavevectors": 2, "frequency_cm-1": 52, "speed_km_per_s": 6.7, "lifetime_ps": 23, "percent_of_heat": 4.0}, {"branch": 2, "at": "q = (1/5, 0, 1/7)", "equivalent_wavevectors": 4, "frequency_cm-1": 49, "speed_km_per_s": 4.2, "lifetime_ps": 26, "percent_of_heat": 3.2}, {"branch": 1, "at": "q = (1/5, 1/5, 1/7)", "equivalent_wavevectors": 8, "frequency_cm-1": 47, "speed_km_per_s": 3.5, "lifetime_ps": 19, "percent_of_heat": 2.8}, {"branch": 3, "at": "q = (0, 1/5, 1/7)", "equivalent_wavevectors": 4, "frequency_cm-1": 74, "speed_km_per_s": 7.0, "lifetime_ps": 7.9, "percent_of_heat": 2.7}], "heat_capacity_weighted_anharmonic_linewidth_percent_of_frequency": 2.2, "cubic_forces_at_classical_thermal_displacements_percent_of_harmonic": 15, "four_phonon_percent_of_heat_carrying_phonons_scattering": 7, "tunnelling_percent_of_conductivity": 11}, "ground_state": {"method": "r²SCAN", "program": "dft", "energy_above_hull_meV_per_atom": 66, "magnetic_order": "none"}, "notes_on_the_results": {"notes": ["The conductivity would be 7% higher without four-phonon scattering, and 1% lower in the relaxation-time approximation.", "Our own correction for the longest sound waves, which phono3py's mesh samples poorly, gives 16% of the conductivity.", "Tunnelling isn't calculated again for the mean values without four-phonon scattering, with one isotope of each element and in grains, but is held at 0.49 W/(m K).", "By the fitted force constants, the lowest optical mode at Γ is 84 cm⁻¹, with 65% of its kinetic energy on Y (62% on Y2), 19% on O and 16% on Sc; and the lowest mode of the waves that double the cell, at the zone-boundary point q = (1, 0, 0) ≡ (0, 1, 0), is 58 cm⁻¹, with 68% of its kinetic energy on Y (68% on Y2) and 26% on O (13% on O2).", "A separate calculation of its harmonic spectrum, by frozen waves, found no imaginary mode at its own wavevectors.", "The remaining notes are on the crystal's structure and ground state.", "The crystal lies 66 meV per atom above another structure of this formula, one built by analogy with a form of Ho₃ScO₆, in space group R-3."]}, "run_times": {"this_property": ["Drawing of randomly displaced supercells: 3 s on 4 vCPUs (Intel Xeon).", "r²SCAN single point, 68 runs: from 8 s (60 atoms, 6 k-points) to 29 s (100 atoms, 2×2×2 k-mesh) on 16 vCPUs (AMD EPYC), summing to 17 min.", "r²SCAN single point, 6 runs (60 atoms, 4 k-points): 20 to 21 s each on 4 vCPUs (AMD EPYC), summing to 2.0 min.", "r²SCAN DFPT permittivity and Born charges with their ground state (20 atoms, 36 k-points, further k-points of its own for the field's response): 12 s on 16 vCPUs (AMD EPYC).", "phono3py and FourPhonon, phonon Boltzmann transport with three-phonon scattering and randomly sampled four-phonon processes, after a fit of force constants to given forces (20 atoms, 350 three-phonon q-points): 7.2 min on 16 vCPUs (AMD EPYC).", "Together these used 6.7 vCPU-hours."]}}